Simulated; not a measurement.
{"formula": "MnNi2Al3", "space_group": "P4/mmm", "property": "surface energy and work function", "of": {"face": "(0 0 1)", "terminations": ["Ni, with Al at 1.45 Å and Ni at 2.90 Å beneath it as cut", "Al, with Mn at 1.74 Å beneath it as cut"]}, "method": {"name": "r²SCAN on a slab", "program": "dft", "known_error": "In our r²SCAN tests on four faces of Fe and Ni, work functions were 0.25 to 1.0 eV too low, and Fe's mean surface energy matched measurement; other magnets' are untested."}, "notes": ["The slab was started in the crystal's magnetic order, and no other was tried at the face.", "The surface stress is rough: in our test on one face of a metal, it went from 0.8 to 1.9 N/m with the mesh and the thickness.", "The moments are sizes, for each element's outermost atoms, however deep those lie. Each is within a sphere whose radius is about 0.4 of its atom's shortest bond, so a change in that bond at the face changes the value by that alone.", "The cut breaks 49.9 Ni–Al (2.48 Å) and 12.5 Al–Al (2.92 Å) bonds per nm², for the two new faces together.", "The slab's two sides differ, so its energy and stress are their means, and any pair of numbers is in the order of the terminations.", "The slab is bare and stoichiometric. A learned potential (PET-OMat) chose its cut and starting positions, from which r²SCAN relaxed it, with its middle held. A reconstruction may have been missed, and no other thickness was tried.", "The remaining notes are on the crystal's structure and ground state.", "r²SCAN can give a metal moments that are too large, or that the real one lacks, and can choose the wrong order."], "caution": "The crystal's structure or ground state is in some doubt; see the notes after the results.", "values": {"mean_surface_energy_J_per_m2": 2.52, "work_function_eV": [4.63, 4.21], "mean_tensile_surface_stress_averaged_over_directions_N_per_m": 1.9, "outer_atoms_move_out_from_slab_middle_A": [{"Ni": -0.08}, {"Al": -0.11}], "moment_within_spheres_of_topmost_atoms_μB": [{"Mn": 3.09}, {"Mn": 3.06}], "their_moment_within_spheres_in_the_crystal_μB": [{"Mn": 3.11}, {"Mn": 3.11}]}, "structure": {"cell": {"a": 2.83, "c": 9.317}, "sites": [["Mn", "1a", 0, 0, 0], ["Ni", "2g", 0, 0, 0.3445], ["Al", "1d", 0.5, 0.5, 0.5], ["Al", "2h", 0.5, 0.5, 0.1869]], "relaxed_in": "r²SCAN", "starting_structure": "a calculated one from the Alexandria database", "slab": {"atoms": 12, "thickness_A": 18.6, "surface_cell": {"a": 2.83, "b": 2.83, "gamma": 90.0}}}, "ground_state": {"method": "r²SCAN", "program": "dft", "energy_above_hull_meV_per_atom": 8, "magnetic_order": "ferromagnetic", "kind_of_order_is_decided_in_this_method": false}, "notes_on_the_results": {"notes": ["Another cut of this face gives 1.98 J/m², as the mean of its two sides.", "The remaining notes are on the crystal's structure and ground state.", "The magnetic order is undecided, since the lowest states are too close to rank with confidence."]}, "run_times": {"this_property": ["The learned potential PET-OMat, first guess at the structure, which DFT may not use (6 atoms): 8 s on 4 vCPUs (AMD EPYC).", "The learned potential PET-OMat, screening and relaxations of candidate slabs, 3 runs (at most 96 atoms): from 23 s (1 face) to 2.5 min (14 faces) on 16 vCPUs (AMD EPYC), summing to 3.9 min.", "r²SCAN relaxation in a fixed cell, 6 runs (spin-polarised, cell with vacuum): from 22 s (12 atoms, 169 k-points, 4 steps) to 4.3 min (48 atoms, 26 k-points, 5 steps) on 16 vCPUs (Intel Xeon), summing to 9.0 min.", "r²SCAN single point, 10 runs (spin-polarised): from 10 s (6 atoms, 2,760 k-points) to 2.0 min (48 atoms, 60 k-points, cell with vacuum) on 16 vCPUs, summing to 7.5 min.", "Together these used 5.4 vCPU-hours.", "These runs were for 6 cuts of its faces together."]}}